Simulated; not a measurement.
{"series": "The resistance of the Σ33 (118)[1-10] symmetric tilt boundary in cubic conductors", "what_changes": "the conductor, and with it any crystal structure and the boundary's lowest form, such as which element lies on its plane", "about": "These values are gathered from the members' own records, and the series may have further members that aren't given here. A pair of members is compared in the methods that have both. The methods disagree on it if two put it in opposite orders, each by more than any stated margin, and it's otherwise too close to tell if one is within that margin. Signs are counted likewise. A percentage is null where the mean size is within the margin. Agreement between methods doesn't show that they're right.", "quantities": [{"quantity": "the specific resistance at 300 K, in fΩ m²", "methods_and_checks": [{"for": ["Cu (fcc)", "Al (fcc)", "Mo (bcc)", "Nb (bcc)"], "about": "Landauer transmission from plane-wave DFT, in r²SCAN, PBEsol and LAK (the meta-GGA of Lebeda, Aschebrock and Kümmel), across one flat, ordered boundary that r²SCAN relaxed from potentials' proposals. The resistance leaves out the perfect crystals' ballistic one. This method missed its lab check. As a share of what measured polycrystals show for each boundary crossed, which is itself uncertain by up to twofold, the median resistance of clean coincidence boundaries was about 90% in Al, 20% in Cu and 20% in Ni. Against less certain measurements it was about 50% in Au and 80% in Mo. Aluminium's coherent twin resisted 9 times as much as in its one measurement, in each of two programs. Earlier studies by this method missed too, as real boundaries in bulk metals resisted more than the calculated ones."}, {"for": ["Ta (bcc)", "W (bcc)"], "about": "Landauer transmission from plane-wave DFT, in r²SCAN, PBEsol, LAK (the meta-GGA of Lebeda, Aschebrock and Kümmel) and PBEsol+SOC (with spin–orbit coupling), across one flat, ordered boundary that r²SCAN relaxed from potentials' proposals. The resistance leaves out the perfect crystals' ballistic one. This method missed its lab check. As a share of what measured polycrystals show for each boundary crossed, which is itself uncertain by up to twofold, the median resistance of clean coincidence boundaries was about 90% in Al, 20% in Cu and 20% in Ni. Against less certain measurements it was about 50% in Au and 80% in Mo. Aluminium's coherent twin resisted 9 times as much as in its one measurement, in each of two programs. Earlier studies by this method missed too, as real boundaries in bulk metals resisted more than the calculated ones."}, {"for": ["V (bcc)"], "about": "The resistance leaves out the perfect crystals' ballistic one. This method missed its lab check. As a share of what measured polycrystals show for each boundary crossed, which is itself uncertain by up to twofold, the median resistance of clean coincidence boundaries was about 90% in Al, 20% in Cu and 20% in Ni. Against less certain measurements it was about 50% in Au and 80% in Mo. Aluminium's coherent twin resisted 9 times as much as in its one measurement, in each of two programs. Earlier studies by this method missed too, as real boundaries in bulk metals resisted more than the calculated ones."}], "members": [{"member": "Cu (fcc)", "note": "Its disturbed atoms lie in separate layers, or spread over more than 9 Å, so it may include a fault beside the named boundary, and its values are those of the whole. Few or none of the search's random starts led straight to this form, so a lower one may well exist. A lower candidate was set aside, since its grains had distorted to their middles or its relaxation hadn't ended. The bicrystal in which it was searched was distorted even in its grains' middles, so thicker grains may have another form.", "r²SCAN": 0.109, "PBEsol": 0.109, "LAK": 0.112}, {"member": "Al (fcc)", "r²SCAN": 0.33, "PBEsol": 0.291, "LAK": 0.34}, {"member": "Mo (bcc)", "note": "In PBEsol: the program didn't reach its target for the k-points.", "r²SCAN": 0.714, "PBEsol": 0.694, "LAK": 0.744}, {"member": "Nb (bcc)", "r²SCAN": 0.6, "PBEsol": 0.582, "LAK": 0.62}, {"member": "Ta (bcc)", "r²SCAN": 0.626, "PBEsol": 0.604, "LAK": 0.66, "PBEsol+SOC": 0.614}, {"member": "V (bcc)"}, {"member": "W (bcc)", "note": "In the transmission's longer slab r²SCAN leaves a force of 0.12 eV/Å on a relaxed atom.", "r²SCAN": 1.0, "PBEsol": 0.942, "LAK": 1.11, "PBEsol+SOC": 1.19}]}]}